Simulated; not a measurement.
{"formula": "NdNiC2", "space_group": "Amm2", "property": "surface energy and work function", "of": {"face": "(1 0 0)", "terminations": ["NiC2, with Nd at 1.93 Å beneath it as cut", "Nd, with NiC2 at 1.93 Å beneath it as cut"]}, "method": {"name": "r²SCAN on a slab", "program": "our DFT code", "known_error": "In our r²SCAN tests, work functions were 0.2 eV too low on average and up to 0.7 (37 faces of 16 crystals), and five elements' mean surface energies within 21% of measurement; compounds' are untested."}, "notes": ["The slab has no spin, so any moment that Ni would take up at the face is left out.", "The surface stress is rough: in our test on one face of a metal, it went from 0.8 to 1.9 N/m with the mesh and the thickness.", "The cut breaks 29.2 Nd–C (2.75 to 2.77 Å) and 21.9 Nd–Ni (3.04 to 3.05 Å) bonds per nm², for the two new faces together.", "The slab's two sides differ, so its energy and stress are their means, and any pair of numbers is in the order of the terminations.", "The slab is bare and stoichiometric. A learned potential (PET-OMat) chose its cut and starting positions, from which r²SCAN relaxed it, with its middle held. A reconstruction may have been missed, and no other thickness was tried.", "The remaining notes are on the crystal's structure and ground state.", "Nd is calculated as trivalent, with its 4f electrons held in the core, so their moment and levels are left out. Its PAW file is pslibrary's, regenerated with an added f projector that was set by agreement with VASP."], "caution": "Some of these results are doubtful; see the notes after them.", "structure": {"cell": {"a": 3.856, "b": 4.51, "c": 6.084}, "sites": [["Nd", "2a", 0, 0, 0], ["Ni", "2b", 0.5, 0, 0.3886], ["C", "4e", 0.5, 0.1506, 0.6981]], "relaxed_in": "r²SCAN", "starting_structure": "a calculated one from the Materials Project", "slab": {"atoms": 16, "thickness_A": 15.4, "surface_cell": {"a": 3.79, "b": 3.79, "gamma": 106.9}}}, "values": {"mean_surface_energy_J_per_m2": 1.74, "work_function_eV": [5.29, 3.45], "mean_tensile_surface_stress_averaged_over_directions_N_per_m": 0.9, "outer_atoms_move_out_from_slab_middle_A": [{"Ni": -0.1, "C": -0.12}, {"Nd": -0.08}]}, "ground_state": {"method": "r²SCAN", "program": "our DFT code", "energy_above_hull_meV_per_atom": 0, "magnetic_order_without_4f_moments": "none"}, "notes_on_the_results": {"notes": ["Those differ slightly, which adds to the error of any difference between the runs, and can by itself fail a check.", "Another cut of this face gives 1.77 J/m²."]}, "run_times": {"this_property": ["The learned potential PET-OMat, first guess at the structure, which DFT may not use (4 atoms): 7 s on 4 vCPUs (AMD EPYC).", "The learned potential PET-OMat, screening and relaxations of candidate slabs, 3 runs (at most 112 atoms): from 25 s (1 face) to 2.2 min (12 faces) on 16 vCPUs, summing to 3.4 min.", "Our DFT code, r²SCAN relaxation in a fixed cell, 5 runs (cell with vacuum): from 32 s (16 atoms, 100 k-points, 5 steps) to 1.7 min (32 atoms, 48 k-points, 5 steps) on 16 vCPUs, summing to 5.2 min.", "Our DFT code, r²SCAN single point, 6 runs: from 20 s (8 atoms, 1,836 k-points) to 3.2 min (24 atoms, 150 k-points, cell with vacuum) on 16 vCPUs (Intel Xeon), summing to 8.6 min.", "Our DFT code, r²SCAN single point, 3 runs (4 atoms): from 47 s (3,825 k-points) to 1.8 min (3,750 k-points) on 4 vCPUs, summing to 4.0 min.", "Our DFT code, r²SCAN single point (32 atoms, 108 k-points, cell with vacuum): 3.9 min on 16 vCPUs (Intel Xeon).", "Together these used 5.9 vCPU-hours.", "These runs were for 5 cuts of its faces together."]}}